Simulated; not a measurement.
{"formula": "Ir2SnP", "space_group": "P2_1/c", "property": "optical response and colour of a metal", "method": {"name": "r²SCAN", "program": "dft", "known_error": "In our tests on 21 metals, its reflectance near 633 nm missed the measured one by 4 percentage points in the median, but by 19 to 28 in copper, TiN and AuAl₂, and in an earlier test by 38 in VN."}, "notes": ["The spectrum is that of independent particles, without local fields or spin–orbit coupling. The free electrons' damping isn't calculated, but taken as 0.1 eV. The transitions between bands are smeared by 0.1 eV, and their lifetimes, which would smooth peaks and dips, are left out.", "A reflectance is a flat surface's at normal incidence, and the colour is that of its mirror reflection in daylight. They and ε are means over polarisations. The film is free-standing and has that mean ε, and the sunlight is AM1.5G. The sphere is far smaller than the wavelength, and a value for a range is a mean over photon energy."], "caution": "Some of these results are doubtful; see the notes after them.", "values": {"unscreened_plasma_energy_of_free_electrons_eV": null, "polarisation_of_plasmon_and_onset": "none, as they are those of the mean ε", "lowest_plasmon_eV": null, "interband_onset_eV": null, "reflectance_percent": {"450 nm": 51, "550 nm": 53, "633 nm": 52, "650 nm": 52}, "permittivity_at_633_nm": {"ε1": 13, "ε2": 23}, "interband_ε2": {"0.5 eV": 32, "0.75 eV": 28, "1 eV": 28, "1.25 eV": 28, "1.5 eV": 25, "2 eV": 23, "3 eV": 17, "5 eV": 12}, "colour_CIELAB": {"L*": 78, "a*": -1, "b*": 1, "C*": 2}, "sunlight_absorbed_by_an_opaque_piece_percent": 47, "daylight_through_a_10_nm_film_percent": 19, "width_of_hyperbolic_range_eV": 0.0, "absorption_of_a_small_sphere_in_water_um2_per_um3": {"400 to 700 nm": 10, "700 to 1350 nm": 3.0}, "mean_interband_ε2_from_800_to_2500_nm": 28}, "structure": {"cell": {"a": 7.339, "b": 6.603, "c": 5.58, "beta": 91.08}, "sites": [["Ir", "4e", 0.0888, 0.1882, 0.5574], ["Ir", "4e", 0.3282, 0.7216, -0.0054], ["Sn", "4e", 0.3778, 0.1009, 0.2123], ["P", "4e", 0.1179, 0.5931, 0.2827]], "relaxed_in": "r²SCAN", "starting_structure": "a guess, made by putting other elements into another crystal's structure, and relaxing or resizing it with learned potentials"}, "ground_state": {"method": "r²SCAN", "program": "dft", "energy_above_hull_meV_per_atom": 2, "magnetic_order": "none"}, "notes_on_the_results": {"notes": ["In this method it is a semimetal, whose few free carriers depend on how the Fermi level is smeared. Their plasma energy comes out about 0.7 eV (0.8 at 6° from a, 0.7 along b and 0.4 nearly perpendicular to the ab plane), which is too rough to count as a value, and the plasmon gets none either.", "Up to 8 eV, the mean ε₂ of the transitions between bands has a local peak of 32 at 0.6 eV. It is already over 1 at 0.3 eV, the lowest energy that is looked at, so no onset is given.", "At 633 nm, depending on the polarisation, the reflectance runs from 46 to 56%, a contrast of 10 points.", "The absorption of a small sphere of it in water has no strong, clear peak between 0.5 and 5 eV, but rises to 40 μm² per μm³ by 5 eV. The sphere's plasmon needs ε₁ near −3.5 and a small ε₂.", "From 2.25 eV to 3.24 eV, ε₁ is negative for one polarisation and positive for another, and that is the widest of several such stretches. But to count as hyperbolic it has to be larger in size than ε₂ in both, and no such range is 0.05 eV wide. Within that stretch it comes nearest at 2.48 eV, where ε is −2.2 + 20i along a and 15 + 17i perpendicular to the ab plane.", "The remaining notes are on the crystal's structure and ground state.", "The crystal's relaxation moved far from the starting structure.", "The ground state's bands, in r²SCAN, touch or overlap only slightly, and that functional can close a real gap."]}, "run_times": {"this_property": ["r²SCAN single point with independent-particle optics (16 atoms, 240 k-points, 120-point k-mesh for the optics, 227 bands, k·p interpolation between the k-points): 90 s on 16 vCPUs (AMD EPYC)."]}}